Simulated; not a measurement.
{"formula": "La3Au2N", "space_group": "Cmcm", "property": "optical response and colour of a metal", "method": {"name": "r²SCAN", "program": "dft", "known_error": "In our tests on 21 metals, its reflectance near 633 nm missed the measured one by 4 percentage points in the median, but by 19 to 28 in copper, TiN and AuAl₂, and in an earlier test by 38 in VN."}, "notes": ["The spectrum is that of independent particles, without local fields or spin–orbit coupling. The free electrons' damping isn't calculated, but taken as 0.1 eV. The transitions between bands are smeared by 0.1 eV, and their lifetimes, which would smooth peaks and dips, are left out.", "A reflectance is a flat surface's at normal incidence, and the colour is that of its mirror reflection in daylight. They and ε are means over polarisations. The film is free-standing and has that mean ε, and the sunlight is AM1.5G. The sphere is far smaller than the wavelength, and a value for a range is a mean over photon energy. The dip is the lowest clear local minimum from 390 to 750 nm, and its place is only rough.", "r²SCAN puts the filled d bands of Au too high, so any transitions from them begin too low, in a true metal by some tenths of an eV. r²SCAN misplaces the f levels of La, so the transitions from or to them are unreliable.", "The lowest plasmon is taken as the first energy at which ε₁ rises through zero with an ε₂ under 2, or under 5 if that zero is sharp. The strongest peak of energy loss can lie far higher. Over 8 eV ε₁ often grazes zero, so the plasmon can be many eV wide, and another zero could have counted. Its energy hasn't been tested against measurement."], "values": {"unscreened_plasma_energy_of_free_electrons_eV": 2.6, "least_unscreened_plasma_energy_over_polarisations_eV": 1.46, "polarisation_of_plasmon_and_onset": "along a", "lowest_plasmon_eV": 11.64, "interband_onset_eV": null, "reflectance_percent": {"450 nm": 23, "550 nm": 44, "633 nm": 53, "650 nm": 54}, "permittivity_at_633_nm": {"ε1": -3.7, "ε2": 8.8}, "dip_in_reflectance": {"wavelength_nm": 450, "reflectance_percent": 23}, "interband_ε2": {"0.5 eV": 53, "0.75 eV": 38, "1 eV": 33, "1.25 eV": 26, "1.5 eV": 16, "2 eV": 8.6, "3 eV": 5.3, "5 eV": 8.2}, "plasmonic_quality_−ε1/ε2_at_633_nm": 0.42, "colour_CIELAB": {"L*": 72, "a*": 1, "b*": 26, "C*": 26}, "sunlight_absorbed_by_an_opaque_piece_percent": 47, "daylight_through_a_10_nm_film_percent": 52, "width_of_hyperbolic_range_eV": 0.0, "absorption_of_a_small_sphere_in_water_um2_per_um3": {"400 to 700 nm": 28, "700 to 1350 nm": 7.3}, "mean_interband_ε2_from_800_to_2500_nm": 32}, "structure": {"cell": {"a": 3.932, "b": 21.652, "c": 7.376}, "sites": [["La", "4c", 0, 0.2196, 0.25], ["La", "8f", 0, 0.4104, 0.5035], ["Au", "4c", 0, 0.8373, 0.25], ["Au", "4c", 0, 0.9965, 0.25], ["N", "4c", 0, 0.6561, 0.25]], "relaxed_in": "r²SCAN", "starting_structure": "a calculated one from the Alexandria database"}, "ground_state": {"method": "r²SCAN", "program": "dft", "energy_above_hull_meV_per_atom": 24, "magnetic_order": "none"}, "notes_on_the_results": {"notes": ["The free electrons' plasma energy is 2.60 eV (3.1 along a, 1.5 along b and 2.9 along c). The plasmon is given for light polarised along a, where the crystal conducts best. That polarisation's ε₁ first rises through zero at 2.21 eV, but with an ε₂ of 5.2 that is too damped to count as a plasmon. The lowest zero that is sharp, or has little loss, is the plasmon at 11.64 eV.", "Up to 8 eV, the mean ε₂ of the transitions between bands has a local peak of 8.3 at 4.0 eV. For light polarised along a, the ε₂ of the transitions between bands is already over 1 at 0.3 eV, the lowest energy that is looked at, so no onset is given. A clear window, in which it stays under 1 just above the plasmon, is looked for only where the plasmon lies under 5 eV.", "At 633 nm, depending on the polarisation, it reflects 51% along a, 48% along b and 58% along c, a contrast of 9 points by the unrounded values.", "Between 0.5 and 5 eV, a small sphere of it in water absorbs with its most prominent peak at 2.40 eV, where its cross-section for each volume is 41 μm² per μm³ and ε is −1.6 + 4.7i for the polarisation that absorbs most. By 5 eV that cross-section has risen further, to 50. The sphere's plasmon needs ε₁ near −3.5 and a small ε₂.", "From 5.05 eV to 6.03 eV, ε₁ is negative for one polarisation and positive for another, and that is the widest of several such stretches. But to count as hyperbolic it has to be larger in size than ε₂ in both, and no such range is 0.05 eV wide. Within that stretch it comes nearest at 5.14 eV, where ε is −0.63 + 8.1i along a, 0.30 + 7.7i along b and 0.59 + 7.3i along c."]}, "run_times": {"this_property": ["r²SCAN single point with independent-particle optics (12 atoms, 240 k-points, 120-point k-mesh for the optics, 237 bands, k·p interpolation between the k-points): 3.5 min on 4 vCPUs (AMD EPYC)."]}}